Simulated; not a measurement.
{"formula": "Ca2MnRh2", "space_group": "C2/c", "property": "plasma frequency and Fermi velocity", "method": {"name": "r²SCAN", "program": "The DFT code and BoltzTraP2 26.3.1", "known_error": "In our tests on 28 metals, its plasma frequencies missed the measured ones by 13% in the median and were mostly too high, most of all in the magnets Fe and FeSn, at 1.7 and 2.6 times the measured."}, "notes": ["BoltzTraP2 interpolated the bands from 277 irreducible k-points. The sums over the Fermi surface are at 300 K, without spin–orbit coupling. The plasma frequency is Drude's, unscreened. All electrons are taken to have one mean free path λ, which isn't calculated. Correlations that make electrons heavier are left out.", "These are the figures of the magnetic order that is given, and can change much with that order.", "The remaining notes are on the crystal's structure and ground state.", "r²SCAN can give a metal moments that are too large, or that the real one lacks, and can choose the wrong order."], "values": {"plasma_frequency_eV": 2.48, "rms_fermi_velocity_1e5_m_per_s": 3.4, "resistivity_times_mean_free_path_1e-16_ohm_m2": 30.4, "lowest_plasma_frequency_eV": 1.43, "highest_plasma_frequency_eV": 2.92, "resistivity_times_mean_free_path_along_best_axis_1e-16_ohm_m2": 23.5, "resistivity_times_mean_free_path_along_worst_axis_1e-16_ohm_m2": 66.2}, "structure": {"cell": {"a": 9.851, "b": 5.675, "c": 7.651, "beta": 102.74}, "sites": [["Ca", "8f", 0.1488, 0.1349, 0.1466], ["Mn", "4e", 0, 0.5984, 0.25], ["Rh", "8f", 0.1327, 0.3562, 0.5041]], "relaxed_in": "r²SCAN", "starting_structure": "a calculated one from the Alexandria database"}, "ground_state": {"method": "r²SCAN", "program": "dft", "energy_above_hull_meV_per_atom": 0, "magnetic_order": "antiferromagnetic"}, "notes_on_the_results": {"notes": ["The plasma frequency is 2.92 eV along a, 2.81 along b and 1.43 normal to the ab plane, with a root mean square of 2.48. On their own k-mesh, these sums have 0.43 states per eV and atom at the Fermi level.", "The resistivity times λ is 23.5 × 10⁻¹⁶ Ω m² along b, 24.4 along a and 66.2 normal to the ab plane, with a harmonic mean of 30.4."]}, "run_times": {"this_property": ["r²SCAN single point with band energies, 3 runs (10 atoms, 450 k-points, spin-polarised): from 45 s (bands at 114 k-points) to 88 s (bands at 277 k-points) on 16 vCPUs, summing to 3.0 min.", "BoltzTraP2, band interpolation and Boltzmann transport, 2 runs (10 atoms, 14 bands): 5 s (277 irreducible k-points) and 6 s (114 irreducible k-points) on 4 vCPUs (Intel Xeon).", "Together these used 49 vCPU-minutes."]}}